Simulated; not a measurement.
{"series": "Displacing an atom A, bonded to 6 X, in crystals AX2 of the 2H structure, with the kick's direction fixed (random direction 4, along [−1 0.5 0.5 0.29], 24° from pointing at a bonded neighbour)", "what_changes": "the crystal", "about": "These values are gathered from the members' own records, and the series may have further members that aren't given here. A pair of members is compared in the methods that have both. The methods disagree on it if two put it in opposite orders, each by more than any stated margin, and it's otherwise too close to tell if one is within that margin. Signs are counted likewise. A percentage is null where the mean size is within the margin. Agreement between methods doesn't show that they're right.", "quantities": [{"quantity": "the threshold displacement energy for any lasting damage, in eV", "methods_and_checks": ["Molecular dynamics in r²SCAN, in VASP, from rest, in cells of about 140 to 200 atoms. The damage may be among any of the crystal's elements, and not only the struck one. In crystals of this sort these thresholds haven't been checked against measurements. In oxides, the same method's least thresholds for O came out 60% and 72% under two measured ones."], "members": [{"member": "Mo in MoS2", "note": "This is the bulk crystal, in which the next layer stops an atom that would leave a monolayer.", "r²SCAN": 19.7}, {"member": "W in WS2", "note": "This is the bulk crystal, in which the next layer stops an atom that would leave a monolayer.", "r²SCAN": 19.7}, {"member": "W in WSe2", "note": "This is the bulk crystal, in which the next layer stops an atom that would leave a monolayer.", "r²SCAN": 34.2}]}, {"quantity": "the threshold displacement energy for a vacancy and an interstitial, in eV", "methods_and_checks": ["Molecular dynamics in r²SCAN, in VASP, from rest, in cells of about 140 to 200 atoms. The damage may be among any of the crystal's elements, and not only the struck one. In crystals of this sort these thresholds haven't been checked against measurements. In oxides, the same method's least thresholds for O came out 60% and 72% under two measured ones."], "members": [{"member": "Mo in MoS2", "note": "This is the bulk crystal, in which the next layer stops an atom that would leave a monolayer.", "r²SCAN": 19.7}, {"member": "W in WS2", "note": "This is the bulk crystal, in which the next layer stops an atom that would leave a monolayer.", "r²SCAN": 19.7}, {"member": "W in WSe2", "note": "This is the bulk crystal, in which the next layer stops an atom that would leave a monolayer.", "r²SCAN": 34.2}]}, {"quantity": "the energy stored in the relaxed damage that the weakest damaging kick leaves, in eV", "methods_and_checks": ["Single points in VASP, without spin, on the damage that r²SCAN's molecular dynamics left, relaxed in r²SCAN. The members' damage may be of different kinds. These energies haven't been checked against measurements."], "members": [{"member": "Mo in MoS2", "note": "This is the bulk crystal, in which the next layer stops an atom that would leave a monolayer.", "r²SCAN": 8.67, "PBEsol": 8.4, "RPBE": 8.51, "HSE06": 9.38}, {"member": "W in WS2", "note": "This is the bulk crystal, in which the next layer stops an atom that would leave a monolayer.", "r²SCAN": 9.57, "PBEsol": 9.28, "RPBE": 9.43, "HSE06": 10.28}, {"member": "W in WSe2", "note": "This is the bulk crystal, in which the next layer stops an atom that would leave a monolayer.", "r²SCAN": 14.31, "PBEsol": 13.71, "RPBE": 13.89, "HSE06": 14.94}], "agreement": {"margin": 0.2, "all methods": {"on_each_member's_sign": {"agree": 3, "disagree": 0}, "on_each_pair's_order": {"agree": 3, "disagree": 0}}, "PBEsol against r²SCAN": {"on_each_member's_sign": {"agree": 3, "disagree": 0}, "on_each_pair's_order": {"agree": 3, "disagree": 0}, "mean_difference": -0.387, "mean_absolute_difference_as_percent_of_the_mean_size": 3.6, "mean_absolute_difference_in_changes_between_members_as_percent_of_their_mean_size": 5.9}, "RPBE against r²SCAN": {"on_each_member's_sign": {"agree": 3, "disagree": 0}, "on_each_pair's_order": {"agree": 3, "disagree": 0}, "mean_difference": -0.24, "mean_absolute_difference_as_percent_of_the_mean_size": 2.2, "mean_absolute_difference_in_changes_between_members_as_percent_of_their_mean_size": 5.0}, "HSE06 against r²SCAN": {"on_each_member's_sign": {"agree": 3, "disagree": 0}, "on_each_pair's_order": {"agree": 3, "disagree": 0}, "mean_difference": 0.683, "mean_absolute_difference_as_percent_of_the_mean_size": 6.3, "mean_absolute_difference_in_changes_between_members_as_percent_of_their_mean_size": 1.4}}}]}